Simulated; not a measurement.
{"formula": "Ba8ZrTi7O24", "space_group": "I4mm", "property": "Seebeck coefficient against doping and temperature", "of": {"carriers": "holes"}, "method": {"name": "Boltzmann equation at a constant relaxation time, on r²SCAN's bands with spin–orbit coupling", "program": "The DFT code and BoltzTraP2 26.3.1", "known_error": "In our only tests with gaps over 1 eV in r²SCAN, on three oxides and TiCoSb, whose gaps reach 2.2 eV, it fell short of all 14 measured coefficients, typically by a third. Our checks add no k-points between the lines that a note describes, so a value can occasionally be off by several times what they show, above all where many bands cross near an edge, as in a supercell."}, "notes": ["But for a few atoms, the crystal's cell is nearly 8 copies of a smaller one. The smaller cell's bands and phonon branches are folded into this one's zone, so a gap may be direct, or a state or mode lie at Γ, only by that folding.", "Each mass is that of one parabolic band with as many holes and the same conductivity or Seebeck coefficient.", "While one sign of carrier conducts, the coefficient depends on how the relaxation time changes with energy, and not on its length. The second set of values has scattering in proportion to the density of states, which in doped crystals missed measurements by more, nearly always falling short, and sometimes had the wrong sign.", "The highest power factor is sought among the dopings of 10¹⁷ to 10²¹ per cm³ that give the coefficient the carriers' own sign, and leave the Fermi level within 0.5 eV of the gap.", "Doping only moves the Fermi level in the static crystal's bands, which is crude at 10²¹ per cm³. Phonon drag and polarons are left out, and whether the crystal can be so doped or so heated isn't calculated.", "The remaining notes are on the crystal's structure and ground state.", "The gap in r²SCAN is typically 20 to 30% too narrow, by our tests."], "caution": "Some of these results are doubtful; see the notes after them.", "values": {"net_doping_per_cm3": [1e+18, 1e+19, 1e+20, 1e+21], "seebeck_coefficient_microvolt_per_K": {"300 K": [641, 443, 249, 81], "600 K": [717, 519, 321, 131], "900 K": [758, 560, 362, 168]}, "seebeck_coefficient_with_scattering_by_density_of_states_microvolt_per_K": {"300 K": [599, 401, 210, 72], "600 K": [685, 487, 291, 104], "900 K": [722, 523, 326, 129]}, "seebeck_coefficient_by_axis_microvolt_per_K": {"a": {"300 K": [641, 443, 249, 81], "600 K": [716, 517, 320, 128], "900 K": [753, 555, 357, 162]}, "c": {"300 K": [592, 396, 234, null], "600 K": [1064, 866, 667, 433], "900 K": [null, null, null, null]}}, "conductivity_over_relaxation_time_1e18_per_ohm_m_s": {"300 K": [0.016, 0.16, 1.6, 15], "600 K": [0.015, 0.15, 1.5, 14], "900 K": [0.013, 0.13, 1.3, 12]}, "conductivity_over_relaxation_time_by_axis_1e18_per_ohm_m_s": {"a": {"300 K": [0.024, 0.24, 2.4, 22], "600 K": [0.022, 0.22, 2.2, 20], "900 K": [0.019, 0.19, 1.9, 17]}, "c": {"300 K": [3.8e-05, 0.00037, 0.003, 0.028], "600 K": [0.00018, 0.0018, 0.02, 0.39], "900 K": [null, null, null, null]}}, "fermi_level_below_the_valence_band_top_eV": {"300 K": [-0.13, -0.07, -0.01, 0.1], "600 K": [-0.31, -0.19, -0.07, 0.09], "900 K": [-0.52, -0.34, -0.16, 0.05]}, "conductivity_mass_in_electron_masses": {"300 K": [1.7, 1.7, 1.8, 1.9], "600 K": [1.9, 1.9, 1.9, 2.1], "900 K": [2.2, 2.2, 2.2, 2.4]}, "seebeck_mass_in_electron_masses": {"300 K": [3.1, 3.1, 3.1, 2.8], "600 K": [2.8, 2.8, 2.8, 2.5], "900 K": [2.6, 2.6, 2.6, 2.4]}, "highest_power_factor_over_relaxation_time_1e10_W_per_m_K2_s": {"300 K": 13, "600 K": 25, "900 K": 33}, "doping_at_that_power_factor_per_cm3": {"300 K": 4e+20, "600 K": 6e+20, "900 K": 9e+20}, "seebeck_coefficient_at_that_power_factor_microvolt_per_K": {"300 K": 149, "600 K": 171, "900 K": 178}, "gap_of_these_bands_eV": 2.25}, "structure": {"cell": {"a": 8.01, "c": 16.438}, "sites": [["Ba", "8c", 0.2455, 0.2455, 0], ["Ba", "8c", 0.2481, 0.2481, 0.2528], ["Zr", "2a", 0, 0, 0.6266], ["Ti", "2a", 0, 0, 0.1312], ["Ti", "2a", 0, 0, 0.3795], ["Ti", "2a", 0, 0, 0.8773], ["Ti", "4b", 0, 0.5, 0.1321], ["Ti", "4b", 0, 0.5, 0.381], ["O", "2a", 0, 0, 0.2433], ["O", "2a", 0, 0, 0.4918], ["O", "2a", 0, 0, 0.7503], ["O", "2a", 0, 0, 0.9914], ["O", "4b", 0, 0.5, 0.2431], ["O", "4b", 0, 0.5, 0.4911], ["O", "8d", 0.2487, 0, 0.1222], ["O", "8d", 0.2489, 0, 0.3712], ["O", "8d", 0.2512, 0, 0.8719], ["O", "8d", 0.2592, 0, 0.6199]], "relaxed_in": "r²SCAN", "starting_structure": "an ordered model of a disordered alloy, made by putting other elements into a structure from the Materials Project or the Crystallography Open Database and relaxing it with the learned potential PET-OMat"}, "ground_state": {"method": "r²SCAN", "program": "dft", "energy_above_hull_meV_per_atom": 5, "magnetic_order": "none"}, "notes_on_the_results": {"notes": ["The bands have a gap of 2.25 eV, against a gap of 2.25 eV without spin–orbit coupling.", "Within 0.3 eV of their top, the valence bands have maxima at Γ (one valley), at the zone-boundary point k = (0, 0, 1) (one valley, 0.04 eV lower), at Γ (one valley, shared by 2 bands, 0.26 eV lower) and at the zone-boundary point k = (0, 0, 1) (one valley, 0.30 eV lower). Here k is in the reciprocal axes of the conventional cell. Valleys with a barrier of under 15 meV between them count as one. Where two bands cross, the interpolation can make the crossing look like a valley.", "The sums count the calculated bands' states within 1.2 eV of the band edges, with BoltzTraP2's limit on the Fermi function's argument (fd._FD_XMAX) set to 60. For the second set, our script finds the mean squared velocity at each energy in bins of 0.005 meV, on up to eight randomly shifted k-meshes.", "BoltzTraP2 interpolated the bands from 136 k-points that symmetry leaves distinct, and misses further points near the edges by about 1 meV. The crystal's lattice planes lie up to 8.2 Å apart, so each k-point near a band edge was put on a line of 12 across the zone, at right angles to those planes. As a check, the sums were repeated with lines of half as many, and with a Fourier series that is smoother from one line to the next, each time with other random shifts. That changes the given tables of Seebeck coefficients and conductivities by 5% or less, with a coefficient's size taken as at least 86 μV/K and at most 500. Any that it changes by over 5%, or doesn't give, is null, as is an axis's coefficient wherever its conductivity is. So is any mass or power factor that rests on one, or itself changes by over 10%, or whose best doping isn't settled.", "The values without an axis are for grains of all orientations side by side. It can conduct under 5% as well along c as it does at best, so the coefficient there is of little use."]}, "run_times": {"this_property": ["r²SCAN+SOC single point with band energies, 4 runs (40 atoms, 16 k-points): from 51 s (bands at 12 k-points) to 6.9 min (bands at 50 k-points) on 16 vCPUs, summing to 12 min.", "BoltzTraP2, band interpolation and Boltzmann transport, 3 runs (40 atoms, 58 bands): from 28 s to 53 s (both of those: 136 irreducible k-points) on 4 vCPUs (AMD EPYC), summing to 2.0 min.", "BoltzTraP2, band interpolation and search for valleys (40 atoms, 58 bands, 92 irreducible k-points): 2 s on 4 vCPUs (AMD EPYC).", "Together these used 3.3 vCPU-hours."]}}